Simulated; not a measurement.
{"formula": "YNp5P6", "space_group": "C2/m", "property": "Mössbauer parameters", "of": {"nucleus": "237Np"}, "method": {"name": "r²SCAN", "program": "dft", "known_error": "In our tests its isomer shifts missed 6 measured ones by 6 mm/s on average, of a range of 92."}, "notes": ["The parameters are for atoms at rest. They are calculated with harder PAW data than usual. Velocities are for the γ ray of 59.54 keV. The coupling is eQVzz, for the ground level's tabulated quadrupole moment Q of +3886 mb (Stone, IAEA, INDC(NDS)-0833, 2021). A site's number counts its element's sites in the structure's order.", "The isomer shift is against NpAl₂, from the density at the nucleus by a straight line that is fitted to the measured shifts of 6 sites. So few sites, of which only one is in a metal, make the known error itself unsure. The one of Np(VI) was missed by 16 mm/s when it was left out of the fit. We haven't compared this nucleus's calculated couplings with measured ones.", "Spin–orbit coupling is left out, which can move the gradients at and beside Np. In our tests it moved some heavy elements' by next to nothing, and Bi's in Bi₂Se₃ by over half.", "The gradients are those of the magnetic state, whose order, uneven filling of the orbitals or slight distortion can give a site a gradient or an asymmetry that the structure's symmetry forbids.", "The remaining notes are on the crystal's structure and ground state.", "A partly filled 5f shell has several states in r²SCAN, and a calculation can end in one that is up to 0.1 eV per atom above the lowest, with another gap and another ranking of the magnetic orders. In our tests, r²SCAN's volumes for metals with moments on uranium, plutonium or americium ran from 6% too small to 15% too large.", "The ground state's moments on neptunium are the spins alone, without the orbital moments that spin–orbit coupling brings. The real moments on neptunium, and their order, may be quite different, and in many such metals they vanish.", "DFT can miss strong correlation in the 5f bands of neptunium, so the real states at the Fermi level may be quite different.", "r²SCAN can give a metal moments that are too large, or that the real one lacks, and can choose the wrong order."], "structure": {"cell": {"a": 6.973, "b": 12.302, "c": 7.087, "beta": 109.84}, "sites": [["Y", "2a", 0, 0, 0], ["Np", "2d", 0, 0.5, 0.5], ["Np", "4g", 0, 0.3326, 0], ["Np", "4h", 0, 0.166, 0.5], ["P", "4i", 0.2505, 0, 0.7509], ["P", "8j", 0.2499, 0.3338, 0.7509]], "relaxed_in": "r²SCAN", "starting_structure": "a calculated one from the Alexandria database"}, "values": {"sites": {"Np1": {"isomer_shift_mm_per_s": 13, "quadrupole_coupling_mm_per_s": null}, "Np2": {"isomer_shift_mm_per_s": 13, "quadrupole_coupling_mm_per_s": null}, "Np3": {"isomer_shift_mm_per_s": 13, "quadrupole_coupling_mm_per_s": null}}, "mean_isomer_shift_mm_per_s": 13}, "ground_state": {"method": "r²SCAN", "program": "dft", "energy_above_hull_meV_per_atom": 0, "magnetic_order": "ferromagnetic"}, "notes_on_the_results": {"notes": ["At Np1 the calculation gives a quadrupole coupling eQVzz of −7.88 mm/s, from Vzz = −4.03 along b and η = 0.96, with Vzz in 10²¹ V/m².", "At Np2 the calculation gives a quadrupole coupling eQVzz of +7.13 mm/s, from Vzz = +3.64 at 55° to its shortest bond (to P) and η = 0.48, with Vzz in 10²¹ V/m².", "At Np3 the calculation gives a quadrupole coupling eQVzz of +4.00 mm/s, from Vzz = +2.04 at 51° to its shortest bond (to P) and η = 0.37, with Vzz in 10²¹ V/m².", "No quadrupole coupling is given as a value, since the f shell may be partly filled, and this calculation can't be relied on for which of its orbitals are filled.", "No hyperfine field is given, since at Np it usually comes mostly from the 5f electrons' orbital moment, which needs spin–orbit coupling.", "The remaining notes are on the crystal's structure and ground state.", "Spin–orbit coupling takes the ground state's density of states at the Fermi level from 0.23 to 0.32 per eV per atom."]}, "run_times": {"this_property": ["r²SCAN single point with electric field gradients, 2 runs (12 atoms, spin-polarised, 800 eV cutoff): 8.2 min (9×9×9 k-mesh) and 11 min (288 k-points) on 16 vCPUs."]}}